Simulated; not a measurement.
{"property": "how strain changes a hop's barrier", "host": "β-Ga2O3", "formula": "Ga2O3", "defect": "F on a site of O paired with a vacancy of O", "symbol": "F_O–v_O", "method": "Plane-wave PAW DFT, in a supercell of 170 sites with one k-point away from Γ, Gaussian smearing of 0.01 eV and no symmetry, at 0 K and without vibrations, dispersion or spin–orbit coupling. The starts are the lowest form and the highest saddle of the lowest path for long-range travel that a search with elastic bands had found in r²SCAN, without strain and with an older build. That path keeps the vacancy within 4.5 Å of the guest. r²SCAN relaxed the atoms to 0.005 eV/Å without strain, and to 0.01 at each strain of the series. The saddle, to twice those forces, came from a minimum-mode search that tested its curvature and order once but not its ends, and was mostly followed by relaxations across that mode and our own Newton steps along it. HSE06 and PBEsol each moved the atoms again, without strain. Each method has its own lattice and elastic constants, and its cutoff's middle is 570 eV in r²SCAN, 510 eV in HSE06 and 510 eV in PBEsol. Each relaxed cell was searched for lower electronic states. A strained one starts from the unstrained structure and magnetic order, so another form may come lower under strain. Dipoles come from the stress less the perfect supercell's, averaged over the defect's own symmetry. Charged formation energies have Kumagai and Oba's correction, with r²SCAN's static permittivity and its slope in the strain. Their dipoles take the band edge's own slope, in place of the program's estimated offset. A barrier is a plain difference of energies.", "known_error": "This kind missed its check against measurements. The main methods missed five measured migration volumes, all small, by 93% of their mean size on average. Only one was in a host with a gap, germanium, where r²SCAN has the right sign but over twice the size. No saddle's anisotropy was checked. A migration volume can depend on the supercell's size, mostly in oxides and Ge. In r²SCAN a larger supercell changed 13 of 77 migration volumes by over 10% and 0.5 Å³, with a median of 19% among those. Ten of them were among the 32 in oxides, and two among the five in Ge.", "definitions": "Strain and stress are positive in tension. The conventional cell's a lies along x and its b in the plane of x and y, and tensors are listed as xx, yy, zz, yz, xz and xy. The elastic dipole is minus the formation energy's slope in the strain, with the atoms' chemical potentials fixed. The relaxation volume is that energy's slope in the pressure, where 1 Å³ is 6.24 meV/GPa. It's the crystal's change of volume at a fixed number of sites. An atom's listed neighbours are only its nearest, and may leave out bonds that are over about a tenth longer. So these volumes and the series leave out the new site that a vacancy's atom may take elsewhere, which its formation volume and enthalpy would include. A charged defect's values depend on where its electrons go, and have the Fermi level tied to the valence band's top unless they name the conduction band. Where a strain splits either edge, dipoles and slopes take its mean. The barrier is the saddle's energy over the lowest form's, which needn't lie beside it, and leaves out the defect's formation. The migration dipole is the saddle's less the mean over the lowest form's orientations, and a positive migration volume means that pressure raises the barrier. Under biaxial strain the crystal is a film on the named plane with a free face, and under uniaxial stress a bar along the named direction with free sides, both by linear elasticity.", "notes": ["Another saddle on the path lay within 0.15 eV of this one, and could become the highest under strain.", "Another path's top lay within 0.15 eV of this saddle, and could come lower under strain.", "This charge needn't be the stable one at a given Fermi level.", "The series changes the barrier by more than the margin at which the search met another form. No such rival was strained, so at the larger strains this needn't be the barrier to travel.", "Without strain, one such path runs only along one line, or any equivalent one, and the search found none as low that spreads further."], "host_crystal": {"space_group": "C2/m", "a_b_c_Å": {"r²SCAN": [12.256, 3.04, 5.809], "HSE06": [12.279, 3.042, 5.808], "PBEsol": [12.279, 3.047, 5.81]}, "β_in_r²SCAN_degrees": 103.8, "volume_per_atom_Å3": {"r²SCAN": 10.51, "HSE06": 10.53, "PBEsol": 10.56}, "bulk_modulus_GPa": {"r²SCAN": 181, "HSE06": 181, "PBEsol": 168}, "elastic_constants_in_r²SCAN_GPa": {"C11": 243, "C12": 126, "C13": 138, "C15": -20, "C22": 355, "C23": 84, "C25": 13, "C33": 355, "C35": 9, "C44": 55, "C46": 19, "C55": 74, "C66": 99}, "band_gap_eV": {"r²SCAN": 3.02, "HSE06": 4.19, "PBEsol": 2.23}, "gap_under_pressure_meV_per_GPa": {"r²SCAN": 45.0, "HSE06": 46.3, "PBEsol": 45.6}}, "lowest_form": {"charge": 1, "net_spin_μB": 0, "structure_in_r²SCAN": {"point_group_within_0.1_Å": "1", "in_words": "One F has 3 Ga at 2.05 to 2.12 Å, and lies on a site of O, which in the perfect crystal has 3 neighbours at a mean 1.91 Å. A site of O, which in the perfect crystal has 3 neighbours at a mean 1.87 Å, is empty, with 1 Ga at 1.48 Å, 1 Ga at 1.64 Å and 1 Ga at 2.14 Å from its middle. The host's other largest moves are Ga by 0.41 Å.", "nearest_atoms_Å": ["F 0.73 -0.76 1.00", "Ga 0.12 -0.44 -0.93", "Ga 0.24 2.05 -0.71", "Ga 0.34 -2.36 2.32", "Ga 0.36 0.85 2.34", "Ga -2.84 0.77 -1.37"]}, "Bader_charges_and_volumes_in_r²SCAN": "F -0.80 e and 12.0 Å³; the perfect host's Ga +1.99 e and 7.7 Å³; the perfect host's O -1.33 e and 12.4 Å³", "elastic_dipole_eV": {"r²SCAN": [-0.1, -9.3, 0.7, 0.0, 1.3, 0.0], "HSE06": [0.7, -9.0, 1.2, 0.0, 1.4, -0.1], "PBEsol": [-0.2, -8.7, 0.6, 0.0, 1.2, 0.0]}, "relaxation_volume_Å3": {"r²SCAN": -2.2, "HSE06": -1.7, "PBEsol": -2.2}, "relaxation_volume_with_the_Fermi_level_at_the_conduction_band_Å3": {"r²SCAN": 5.0, "HSE06": 5.7, "PBEsol": 5.1}}, "saddle": {"charge": 1, "net_spin_μB": 0, "structure_in_r²SCAN": {"point_group_within_0.1_Å": "1", "in_words": "One F has 3 Ga at 2.01 to 2.08 Å, and lies 0.18 Å from a site of O, which in the perfect crystal has 3 neighbours at a mean 1.91 Å. One O lies between the sites, with 2 Ga at 1.86 to 1.90 Å. A site of O, which in the perfect crystal has 3 neighbours at a mean 1.91 Å, is empty, with 1 Ga at 1.58 Å and 2 Ga at 2.03 to 2.09 Å from its middle. A site of O, which in the perfect crystal has 4 neighbours at a mean 2.01 Å, is empty, with 1 Ga at 1.61 Å and 3 Ga at 2.08 to 2.26 Å from its middle.", "nearest_atoms_Å": ["F -1.31 -0.62 1.55", "O 0.30 0.27 -0.23", "Ga 1.61 0.96 1.81", "Ga -1.41 -0.52 -0.45", "Ga 1.71 -0.71 -0.94", "Ga -1.55 -2.19 2.78", "Ga 1.62 2.52 -0.96", "Ga -1.54 1.03 2.79", "Ga -0.07 1.06 -3.08", "Ga -0.09 -2.23 -3.12"]}, "Bader_charges_and_volumes_in_r²SCAN": "F -0.80 e and 11.2 Å³; O -1.24 e and 12.8 Å³", "elastic_dipole_eV": {"r²SCAN": [-2.7, 9.2, 4.8, -1.2, -2.7, -1.0], "HSE06": [-2.7, 9.5, 5.2, -1.3, -2.8, -1.3], "PBEsol": [-1.8, 9.6, 6.2, -1.3, -3.0, -1.1]}, "relaxation_volume_Å3": {"r²SCAN": 2.3, "HSE06": 2.6, "PBEsol": 3.2}, "relaxation_volume_with_the_Fermi_level_at_the_conduction_band_Å3": {"r²SCAN": 9.5, "HSE06": 10.0, "PBEsol": 10.5}}, "hop": {"largest_moves_between_its_ends": "O by (1.5, 1.5, 1.8) Å", "barrier_eV": {"r²SCAN": 3.34, "HSE06": 3.49, "PBEsol": 2.78}, "migration_dipole_eV": {"r²SCAN": [-2.6, 18.5, 4.1, -1.2, -4.0, -1.0], "HSE06": [-3.5, 18.5, 4.0, -1.3, -4.2, -1.3], "PBEsol": [-1.6, 18.3, 5.6, -1.3, -4.2, -1.1]}, "migration_volume_Å3": {"r²SCAN": 4.5, "HSE06": 4.2, "PBEsol": 5.4}, "slopes_of_the_barrier": {"meV_per_%_of_biaxial_strain": {"(0 0 1)": {"r²SCAN": -127, "HSE06": -120, "PBEsol": -124}}, "meV_per_%_of_strain_under_uniaxial_stress": {"[1 0 0]": {"r²SCAN": 108, "HSE06": 116, "PBEsol": 101}}}, "classical_rates_with_an_assumed_prefactor_of_1e13_per_s": {"at_400_°C": {"log10_of_hops_per_s": {"r²SCAN": -12.0, "HSE06": -13.2, "PBEsol": -7.8}, "factor_at_1_GPa_of_pressure": {"r²SCAN": 0.62, "HSE06": 0.63, "PBEsol": 0.56}, "range_of_the_methods_in_decades": 5.3}, "at_1000_°C": {"log10_of_hops_per_s": {"r²SCAN": -0.2, "HSE06": -0.8, "PBEsol": 2.0}, "factor_at_1_GPa_of_pressure": {"r²SCAN": 0.77, "HSE06": 0.79, "PBEsol": 0.73}, "range_of_the_methods_in_decades": 2.8}}}, "agreement_of_the_methods": "Each of the defect's volumes and slopes has 3 methods. Of the 7 that aren't close to zero, they agree on every sign, and their range is a median 13% of the largest size.", "series_in_r²SCAN": {"hydrostatic_pressure": {"volume_change_%": [-1.5, 0.0, 1.5], "pressure_GPa": [2.8, 0.0, -2.63], "lowest_form": {"mean_distance_from_F_to_its_3_nearest_Ga_Å": [2.085, 2.093, 2.101], "mean_distance_from_an_empty_site_of_O_to_its_neighbours_Å": [1.731, 1.751, 1.773]}, "saddle": {"mean_distance_from_F_to_its_3_nearest_Ga_Å": [2.028, 2.034, 2.041], "mean_distance_from_an_empty_site_of_O_to_its_neighbours_less_any_that_has_left_its_site_Å": [1.952, 1.973, 1.996]}, "barrier_eV": [3.412, 3.338, 3.259]}, "biaxial_strain_on_(0 0 1)": {"strain_%": [-2.0, -1.0, 0.0, 1.0, 2.0], "stress_GPa": [-6.97, -3.54, 0.0, 3.55, 7.05], "volume_change_per_unit_strain": 1.37, "lowest_form": {"mean_distance_from_F_to_its_3_nearest_Ga_Å": [2.09, 2.091, 2.093, 2.096, 2.098], "mean_distance_from_an_empty_site_of_O_to_its_neighbours_Å": [1.705, 1.728, 1.751, 1.776, 1.802]}, "saddle": {"mean_distance_from_F_to_its_3_nearest_Ga_Å": [2.031, 2.033, 2.034, 2.037, 2.04], "mean_distance_from_an_empty_site_of_O_to_its_neighbours_less_any_that_has_left_its_site_Å": [1.953, 1.962, 1.973, 1.986, 1.999]}, "barrier_eV": [3.595, 3.465, 3.338, 3.209, 3.074]}, "uniaxial_stress_along_[1 0 0]": {"strain_%": [-1.0, 0.0, 1.0], "stress_GPa": [-1.54, 0.0, 1.56], "volume_change_per_unit_strain": 0.38, "lowest_form": {"mean_distance_from_F_to_its_3_nearest_Ga_Å": [2.098, 2.093, 2.088], "mean_distance_from_an_empty_site_of_O_to_its_neighbours_Å": [1.736, 1.751, 1.768]}, "saddle": {"mean_distance_from_F_to_its_3_nearest_Ga_Å": [2.037, 2.034, 2.031], "mean_distance_from_an_empty_site_of_O_to_its_neighbours_less_any_that_has_left_its_site_Å": [1.976, 1.973, 1.97]}, "barrier_eV": [3.235, 3.338, 3.45]}}, "run_times": ["r²SCAN relaxation and search for lower states of the perfect supercell, in the DFT code (170 atoms): 139 s on 8 vCPUs (AMD EPYC).", "r²SCAN relaxation and search for lower states, in the DFT code (169 atoms): 144 s on 8 vCPUs (AMD EPYC).", "r²SCAN relaxations and searches for lower states under strain of the perfect supercell, in the DFT code, 3 runs (170 atoms): 254 to 506 s each on 8 vCPUs (AMD EPYC).", "r²SCAN relaxations and searches for lower states under strain, in the DFT code (169 atoms): 1,014 s on 8 vCPUs (AMD EPYC).", "r²SCAN saddle search and search for lower states, in the DFT code (169 atoms): 889 s on 8 vCPUs (AMD EPYC).", "r²SCAN saddle searches and searches for lower states under strain, in the DFT code (169 atoms): 2,327 s on 8 vCPUs (AMD EPYC).", "HSE06 relaxation and search for lower states of the perfect supercell, in the DFT code (170 atoms): 29 s on one H200.", "HSE06 relaxation and search for lower states, in the DFT code (169 atoms): 30 s on one H200.", "HSE06 saddle search and search for lower states, in the DFT code (169 atoms): 53 s on one H100.", "PBEsol relaxation and search for lower states of the perfect supercell, in the DFT code (170 atoms): 99 s on 8 vCPUs (AMD EPYC).", "PBEsol relaxation and search for lower states, in the DFT code (169 atoms): 115 s on 8 vCPUs (AMD EPYC).", "PBEsol saddle search and search for lower states, in the DFT code (169 atoms): 136 s on 8 vCPUs (AMD EPYC)."]}